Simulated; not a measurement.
{"material": "amorphous SiO₂/largely crystalline HfO₂ with an oxide layer of 75% Pr and 25% Sc", "family": "dipole layers between amorphous silica and largely crystalline hafnia", "design": {"dopant": "Pr", "codopant": "Sc", "share": 25}, "added_cations_1e14_per_cm2": {"Pr": 5.44, "Sc": 1.81}, "method": "Learned potentials made this structure. NEP89 quenched the two films, and PET-MAD relaxed them, and then, with every mass set to 25 u, melted the middle of the stack at 5000 K, held it at 3200 K for 4.5 ps, cooled it to 1400 K in 9 ps and then to 100 K, and relaxed it. r²SCAN in our DFT code at 500 eV (PAW, Γ point, dipole correction) then relaxed it for up to 12 steps, towards 0.12 eV/Å. Atoms tagged 0 stayed where the potentials put them, and those tagged 2 moved as one body. The undoped stacks' and crystalline oxides' values were calculated beforehand in our DFT code, with the same PAW files. A threshold shift is the vacuum step of a blank, which is the same stack with a layer of HfO₂, less this stack's. The learned potential is poor for open 4f shells, so it melted La in place of Pr, and only the DFT relaxation tells the two apart. There Pr is trivalent, with its 4f electrons held in the core, so their levels are left out of the gap.", "check_against_measurements": "This method missed its check: for six elements, differences between mean shifts were 0.32 V off, where 0.25 was allowed and predicting no change gives 0.44. That supports a large change's direction, and not its size. The other quantities are unchecked. No measured shift was compared for Pr. Measured with Sc alone, in other stacks: −0.05 V for a whole film of its oxide, with fixed charge taken out (Adachi et al., ECS Transactions 11(4), 157, 2007).", "limits": "There is no silicon channel, gate metal or fixed charge, and the layer was put at the interface by hand. The potentials have no explicit long-range electrostatics. PET-MAD's energies favour large dipoles more than r²SCAN's do, so it probably exaggerates differences between layers. The slab's free faces can set its gap. The melt's height is fixed by an assumed volume for each oxide, which the added thickness mostly repeats.", "note": "This is one small glass. Its step scatters from glass to glass by 0.6 to 1.2 V, depending on the layer, so only the mean of many is a prediction. A state's shares are as our DFT code divides it among the atoms, and another division would give other shares.", "caution": "Some of these results are doubtful; see the notes after them.", "zero_of_the_shifts": "The blank only adds HfO₂ to HfO₂, which should shift nothing, yet its vacuum step lies 0.26 ± 0.05 V from that of the stack with no layer, for an unknown cause. So the zero of these shifts is unsure by about that much, and those from the blank were mostly more negative than the measured ones.", "threshold_shift_of_all_cells_V": {"mean": -0.651, "standard_error": 0.072, "cells": 128, "mean_from_the_stack_with_no_layer": -0.387}, "r2SCAN": {"vacuum_step_hafnia_less_silica_eV": 0.634, "slab_gap_eV": 3.639, "highest_filled_state_shares": {"Si": 0.0, "O": 0.95, "Hf": 0.04, "Pr": 0.0, "Sc": 0.0}, "lowest_empty_state_shares": {"Si": 0.28, "O": 0.69, "Hf": 0.0, "Pr": 0.02, "Sc": 0.01}, "threshold_shift_V": -2.609, "largest_force_left_eV_per_angstrom": 0.401, "dopants": {"Pr": {"effective_coordination_number": 6.09, "oxygen_bond_angstrom": 2.469, "share_of_its_oxygens_on_Si": 0.55, "share_of_its_oxygens_on_Hf": 0.52}, "Sc": {"effective_coordination_number": 4.17, "oxygen_bond_angstrom": 2.043, "share_of_its_oxygens_on_Si": 0.78, "share_of_its_oxygens_on_Hf": 0.33}}, "Si_O_Si_bridges": 39, "oxygens_on_one_Si": 18, "O_O_bonds": 0}, "structure_from_the_learned_potentials": {"cell_angstrom": [10.5, 10.5, 30.0], "elements": "Si Si O O O Si O Si Si O O Si O O Si O O O O O O Si O O Si Si Si Si O O O Si O O O O Si O Si O O O O O Si O O O Si O O Si O Si O O Si O O O Si O Si O O O O O Si O Si O O O O Hf O Hf O Hf O O Hf O Hf Hf O O Hf O O O Hf O Hf O Hf O O O Hf O Hf O Hf Hf O Hf O O O O O O O O O O O O Hf O O O O Hf Hf O O Hf O O O Hf Hf Hf O Hf O O Hf O O O Pr Sc Pr O O O Pr O O O O O Sc O Pr Pr Pr O O O", "tags": "01101100010001111011011010111101100111011111110010010011101000001100010021211111222212222112121221111122111221211121212122121212122221222111221111111111111111111111", "positions_angstrom": [[5.265, 9.789, 6.552], [7.431, 5.861, 9.615], [1.961, 7.138, 12.94], [4.364, 3.748, 6.957], [8.502, 5.3, 10.746], [0.351, 3.992, 15.679], [2.082, 4.79, 7.607], [4.171, 7.804, 8.565], [0.012, 1.104, 7.279], [2.917, 4.569, 13.065], [4.382, 6.175, 8.285], [0.307, 8.926, 6.287], [2.952, 1.602, 7.762], [0.945, 9.643, 11.328], [9.847, 9.356, 11.277], [1.714, 4.755, 16.199], [5.551, 8.877, 12.187], [5.263, 8.869, 7.929], [9.791, 2.929, 11.209], [9.133, 0.323, 11.115], [6.665, 4.502, 9.077], [3.237, 6.153, 13.173], [1.778, 2.939, 9.524], [0.81, 10.486, 6.39], [9.191, 8.866, 15.643], [8.231, 9.89, 6.524], [4.807, 10.049, 13.083], [5.203, 7.566, 11.272], [1.471, 1.479, 12.561], [0.005, 9.687, 15.107], [0.596, 0.721, 8.777], [6.442, 3.56, 15.665], [8.335, 7.68, 14.896], [3.448, 6.298, 5.916], [4.139, 8.991, 5.626], [9.403, 8.659, 12.618], [2.07, 0.219, 11.75], [7.67, 2.186, 9.933], [2.056, 1.378, 9.095], [3.738, 6.62, 14.666], [9.423, 8.347, 10.067], [0.515, 7.096, 15.178], [6.478, 6.914, 10.427], [7.784, 2.015, 12.613], [9.897, 4.471, 10.606], [5.368, 1.01, 12.612], [1.498, 8.148, 5.496], [10.365, 4.466, 9.084], [8.602, 1.81, 11.183], [6.758, 9.815, 5.865], [2.825, 8.132, 7.707], [6.339, 3.117, 9.857], [8.307, 6.558, 8.376], [2.994, 7.885, 6.099], [4.134, 8.055, 10.139], [2.779, 0.661, 10.332], [6.151, 2.414, 12.739], [8.932, 0.849, 6.916], [9.342, 8.034, 17.084], [9.318, 9.075, 5.598], [3.603, 5.219, 7.177], [0.397, 2.699, 7.168], [4.455, 2.186, 7.563], [5.073, 0.924, 6.726], [5.839, 3.301, 11.399], [0.492, 5.099, 11.568], [5.297, 2.321, 8.962], [10.45, 8.149, 7.706], [1.056, 3.74, 8.277], [4.507, 6.429, 12.155], [9.045, 8.014, 8.535], [8.076, 9.159, 7.957], [2.136, 5.536, 24.444], [3.976, 9.592, 18.772], [9.132, 5.535, 24.441], [9.153, 8.398, 19.238], [6.935, 1.606, 18.455], [3.937, 5.749, 20.399], [0.171, 3.87, 14.053], [7.33, 0.541, 20.311], [9.125, 2.726, 24.5], [2.131, 0.285, 24.45], [0.383, 1.577, 24.078], [0.387, 0.323, 22.495], [0.544, 6.364, 17.034], [9.138, 9.414, 22.981], [9.137, 0.286, 24.452], [0.382, 3.05, 22.692], [3.884, 6.825, 24.076], [5.29, 3.183, 16.757], [5.726, 6.861, 20.611], [5.633, 7.975, 24.503], [7.438, 5.631, 20.342], [5.629, 0.285, 24.437], [2.217, 8.364, 19.12], [7.392, 0.318, 22.494], [2.135, 4.163, 22.973], [9.177, 4.432, 20.756], [2.129, 4.39, 20.856], [3.784, 1.874, 18.785], [5.543, 3.053, 19.035], [5.621, 9.612, 20.79], [9.129, 4.16, 22.975], [7.37, 5.572, 22.494], [0.36, 5.723, 20.41], [3.881, 0.493, 20.357], [0.426, 9.605, 18.942], [5.627, 4.165, 22.977], [2.136, 2.727, 24.501], [4.037, 7.021, 18.767], [2.134, 7.977, 24.502], [9.115, 6.935, 20.632], [2.223, 9.642, 20.788], [5.577, 4.344, 20.797], [7.388, 8.296, 22.691], [9.041, 1.599, 20.225], [5.629, 5.533, 24.455], [9.1, 9.668, 20.839], [3.872, 0.316, 22.489], [3.822, 4.421, 18.806], [5.634, 9.407, 22.973], [5.626, 2.725, 24.501], [0.353, 7.155, 18.895], [3.885, 8.292, 22.684], [9.661, 4.966, 16.32], [3.879, 1.576, 24.07], [2.154, 3.07, 19.27], [3.881, 3.04, 22.676], [0.673, 4.64, 18.688], [7.383, 6.825, 24.078], [0.387, 8.296, 22.681], [0.388, 5.573, 22.489], [7.376, 3.045, 22.682], [0.363, 0.589, 20.327], [0.387, 6.829, 24.072], [2.135, 9.413, 22.975], [3.888, 5.569, 22.492], [5.685, 8.246, 19.14], [2.151, 1.675, 20.742], [5.899, 8.098, 16.974], [7.379, 1.579, 24.072], [9.139, 7.975, 24.504], [6.546, 5.198, 15.816], [7.496, 6.993, 18.705], [4.088, 5.658, 16.709], [1.419, 3.519, 12.516], [9.102, 3.029, 18.3], [5.611, 1.673, 20.594], [7.16, 4.341, 18.776], [4.83, 9.91, 14.676], [2.272, 8.572, 14.875], [2.208, 7.595, 17.091], [7.747, 2.6, 15.824], [3.195, 9.972, 12.675], [5.901, 3.206, 14.105], [0.089, 2.492, 16.212], [7.418, 6.863, 16.576], [7.375, 9.577, 18.829], [6.1, 0.073, 16.704], [9.449, 1.333, 14.662], [9.981, 6.599, 13.291], [2.195, 6.911, 20.532], [8.171, 10.167, 15.819], [0.626, 1.904, 18.767]]}, "structure_after_r2SCAN": {"cell_angstrom": [10.5, 10.5, 30.0], "elements": "Si Si O O O Si O Si Si O O Si O O Si O O O O O O Si O O Si Si Si Si O O O Si O O O O Si O Si O O O O O Si O O O Si O O Si O Si O O Si O O O Si O Si O O O O O Si O Si O O O O Hf O Hf O Hf O O Hf O Hf Hf O O Hf O O O Hf O Hf O Hf O O O Hf O Hf O Hf Hf O Hf O O O O O O O O O O O O Hf O O O O Hf Hf O O Hf O O O Hf Hf Hf O Hf O O Hf O O O Pr Sc Pr O O O Pr O O O O O Sc O Pr Pr Pr O O O", "tags": "01101100010001111011011010111101100111011111110010010011101000001100010021211111222212222112121221111122111221211121212122121212122221222111221111111111111111111111", "positions_angstrom": [[5.265, 9.789, 6.552], [7.459, 5.838, 9.588], [2.492, 6.999, 12.791], [4.364, 3.748, 6.957], [8.5, 5.267, 10.727], [0.702, 3.161, 15.633], [2.082, 4.79, 7.607], [4.171, 7.804, 8.565], [0.012, 1.104, 7.279], [2.967, 4.253, 12.732], [4.382, 6.175, 8.285], [0.307, 8.926, 6.287], [2.952, 1.602, 7.762], [1.039, 9.332, 11.155], [9.894, 9.419, 11.134], [2.121, 3.937, 16.019], [5.565, 8.572, 12.224], [5.263, 8.869, 7.929], [9.837, 2.884, 11.121], [9.318, 0.323, 10.637], [6.665, 4.502, 9.077], [3.532, 5.741, 12.982], [1.785, 2.934, 9.528], [0.81, 10.486, 6.39], [9.618, 8.164, 15.593], [8.231, 9.89, 6.524], [4.846, 9.77, 13.072], [5.237, 7.373, 11.194], [1.303, 1.122, 12.437], [0.461, 8.846, 14.909], [0.596, 0.721, 8.777], [6.89, 2.684, 15.576], [8.869, 7.0, 14.708], [3.448, 6.298, 5.916], [4.139, 8.991, 5.626], [9.44, 9.135, 12.619], [2.112, -0.032, 11.655], [7.762, 2.206, 9.755], [2.056, 1.378, 9.095], [4.111, 5.964, 14.489], [9.399, 8.255, 10.101], [1.088, 6.334, 14.872], [6.534, 6.959, 10.285], [7.924, 1.656, 12.392], [9.894, 4.46, 10.62], [5.5, 0.674, 12.591], [1.498, 8.148, 5.496], [10.365, 4.466, 9.084], [8.699, 1.73, 10.97], [6.758, 9.815, 5.865], [2.825, 8.132, 7.707], [6.396, 3.08, 9.826], [8.307, 6.558, 8.376], [2.994, 7.885, 6.099], [4.128, 7.989, 10.146], [2.788, 0.585, 10.282], [6.326, 2.053, 12.653], [8.932, 0.849, 6.916], [9.926, 7.193, 16.914], [9.318, 9.075, 5.598], [3.603, 5.219, 7.177], [0.397, 2.699, 7.168], [4.455, 2.186, 7.563], [5.073, 0.924, 6.726], [5.957, 3.037, 11.395], [0.462, 5.02, 11.652], [5.297, 2.321, 8.962], [10.45, 8.149, 7.706], [1.056, 3.74, 8.277], [4.738, 6.02, 11.886], [9.045, 8.014, 8.535], [8.076, 9.159, 7.957], [2.818, 4.33, 24.291], [4.712, 8.534, 18.588], [9.814, 4.33, 24.288], [9.803, 7.261, 19.109], [7.613, 0.51, 18.335], [4.583, 4.587, 20.244], [0.366, 3.108, 14.038], [8.013, -0.594, 20.194], [9.807, 1.52, 24.347], [2.813, -0.921, 24.297], [1.065, 0.371, 23.925], [1.069, -0.882, 22.342], [1.04, 5.629, 16.677], [9.82, 8.209, 22.828], [9.819, -0.919, 24.299], [1.064, 1.844, 22.539], [4.566, 5.62, 23.924], [5.938, 1.927, 16.643], [6.38, 5.705, 20.412], [6.315, 6.769, 24.351], [8.097, 4.497, 20.185], [6.311, -0.921, 24.284], [2.85, 7.211, 19.02], [8.074, -0.888, 22.341], [2.817, 2.957, 22.82], [9.822, 3.249, 20.602], [2.858, 3.215, 20.711], [4.502, 0.724, 18.624], [6.217, 1.965, 18.899], [6.288, 8.454, 20.653], [9.811, 2.955, 22.822], [8.052, 4.366, 22.341], [1.021, 4.524, 20.239], [4.583, -0.634, 20.225], [1.092, 8.421, 18.814], [6.309, 2.959, 22.824], [2.818, 1.522, 24.348], [4.626, 5.955, 18.634], [2.816, 6.772, 24.35], [9.777, 5.757, 20.451], [2.927, 8.474, 20.626], [6.216, 3.193, 20.64], [8.07, 7.09, 22.539], [9.744, 0.421, 20.116], [6.311, 4.327, 24.302], [9.782, 8.49, 20.7], [4.554, -0.89, 22.336], [4.471, 3.332, 18.588], [6.317, 8.201, 22.82], [6.308, 1.52, 24.348], [0.998, 5.972, 18.678], [4.567, 7.086, 22.531], [10.111, 4.173, 16.387], [4.561, 0.37, 23.917], [2.83, 1.894, 19.118], [4.563, 1.834, 22.523], [1.308, 3.305, 18.667], [8.065, 5.619, 23.926], [1.069, 7.09, 22.529], [1.07, 4.367, 22.336], [8.058, 1.84, 22.529], [1.062, -0.583, 20.185], [1.069, 5.623, 23.919], [2.818, 8.208, 22.822], [4.57, 4.363, 22.34], [6.352, 7.15, 18.992], [2.847, 0.513, 20.605], [6.487, 7.108, 16.819], [8.061, 0.373, 23.92], [9.821, 6.77, 24.351], [6.876, 4.293, 15.949], [8.147, 5.901, 18.509], [4.53, 4.86, 16.546], [1.369, 3.226, 12.408], [9.816, 1.902, 18.296], [6.295, 0.539, 20.462], [7.837, 3.218, 18.644], [4.865, 9.456, 14.652], [2.84, 7.985, 14.965], [2.815, 6.718, 16.915], [8.253, 1.874, 15.395], [3.251, 9.819, 12.611], [6.14, 2.738, 14.072], [0.54, 1.638, 16.12], [8.01, 5.911, 16.427], [8.031, 8.464, 18.722], [6.498, -0.797, 16.728], [9.859, 0.586, 14.368], [10.561, 6.96, 12.98], [2.814, 5.734, 20.391], [8.649, 9.45, 15.807], [1.358, 0.646, 18.595]]}, "notes_on_the_results": {"known_limit": "Where our DFT code holds a lanthanide's 4f shell in the core, it uses pslibrary's PAW files with an added f projector. That projector was set by agreement with VASP, so a repeat in VASP isn't wholly independent. "}, "run_times": ["melt and quench of 2 cells with the learned potential PET-MAD, 64 runs (164 atoms): 2,229 to 6,141 s each on 4 vCPUs (AMD EPYC, Intel Xeon).", "r²SCAN relaxation in our DFT code, 128 runs (164 atoms): 141 to 1,591 s each on 16 vCPUs (AMD EPYC, Intel Xeon).", "HSE06 single point in our DFT code, 4 runs (164 atoms): 401 to 1,098 s each on 16 vCPUs (AMD EPYC, Intel Xeon)."]}